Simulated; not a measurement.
{"formula": "Zr5RhCu4", "space_group": "P4/mmm", "property": "magnetic moments under pressure", "method": {"name": "r²SCAN, from cells of slightly less and more volume with the shape and atoms relaxed, at 0 K", "program": "dft", "known_error": "In our tests of r²SCAN on three strongly magnetic metals, the net moment's fall with pressure was within 12% of the measured one in two of them, but three times too small in YFe₂, and in 29 crystals whose d ln m/d ln V was 1 or more, another meta-GGA found no magnetic order in half, and typically differed by a factor of two in the rest."}, "notes": ["The remaining notes are on the crystal's structure and ground state.", "r²SCAN can give a metal moments that are too large, or that the real one lacks, and can choose the wrong order."], "caution": "The crystal's structure or ground state is in some doubt; see the notes after the results.", "structure": {"cell": {"a": 3.292, "c": 16.06}, "sites": [["Zr", "1a", 0, 0, 0], ["Zr", "2g", 0, 0, 0.2007], ["Zr", "2g", 0, 0, 0.3998], ["Rh", "1d", 0.5, 0.5, 0.5], ["Cu", "2h", 0.5, 0.5, 0.0991], ["Cu", "2h", 0.5, 0.5, 0.3015]], "relaxed_in": "r²SCAN", "starting_structure": "a calculated one from the Alexandria database"}, "values": {"log_moment_slope_with_log_volume": 0.76, "hydrostatic_bulk_modulus_GPa": 133}, "ground_state": {"method": "r²SCAN", "program": "dft", "energy_above_hull_meV_per_atom": 59, "magnetic_order": "antiferromagnetic", "kind_of_order_is_decided_in_this_method": false}, "notes_on_the_results": {"notes": ["With 2% less and more volume (steps of 0.02 in ln V), and the shape and atoms relaxed, in the same magnetic order, the pressure changes by +2.77 and −2.55 GPa, which is a bulk modulus of 133 GPa. Each 1% of volume changes a by 0.31% and c by 0.37%.", "The integral of the spin density's size, which is 0.26 μB per atom, changes by −1.57% when squeezed and by +1.49% when stretched, so d ln m/d ln V is 0.76.", "The remaining notes are on the crystal's structure and ground state.", "The magnetic order is undecided, since the lowest states are too close to rank with confidence."]}, "run_times": {"this_property": ["r²SCAN relaxation in a fixed cell, 5 runs (20 atoms, 242 k-points, spin-polarised): from 66 s (1 step) to 3.1 min (3 steps) on 16 vCPUs (Intel Xeon), summing to 11 min."]}}